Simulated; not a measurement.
{"formula": "Ca3Cd2Tl", "space_group": "Cmmm", "property": "relaxed structure and formation energy", "method": {"name": "r²SCAN", "program": "our DFT code", "known_error": "On alloys and other crystals with few anions or none in our tests, it missed measured formation enthalpies by 0.05 eV per atom and volumes by 1.5% on average. Its competing phases and elements may have used any of our builds. Put on one zero, their energies agreed within 0.13 meV per atom in nine of ten, but about one magnetic run in fifty ended in another state."}, "notes": ["A learned potential took the relaxation's first steps, and DFT finished it. No distortion of lower symmetry was looked for, except any that an order of spins or orbitals brings, so the crystal may be unstable against one.", "The values with spin–orbit coupling rest on a further run, with no atom moved. All the others leave it out. In our tests on six compounds, our DFT code and VASP differed by 0.01 eV per atom on average in the coupling's effect on the formation energy.", "The hull is built from a list of measured and predicted phases of these elements, in the same method. Most of those were relaxed by a learned potential and then loosely by DFT, which in a few left the potential's cell as it was.", "Without spin–orbit coupling, which lowers free atoms of Tl, Pb, Bi and Po, the cohesive energy is too high.", "The states at the Fermi level are averaged over about 0.1 eV.", "A label such as Ca1 counts that element's sites, in the structure's order.", "The formation energy is relative to fcc Ca, hcp Cd and hcp Tl.", "Our list of phases has no other structure of this formula, so none was compared."], "structure": {"cell": {"a": 5.401, "b": 16.225, "c": 3.839}, "sites": [["Ca", "2a", 0, 0, 0], ["Ca", "4i", 0, 0.3334, 0], ["Cd", "4j", 0, 0.1683, 0.5], ["Tl", "2c", 0.5, 0, 0.5]], "relaxed_in": "r²SCAN", "before_relaxation": {"source": "a calculated one from the Alexandria database", "space_group": "Cmmm", "cell": {"a": 5.386, "b": 16.09, "c": 3.962}, "sites": [["Ca", "2a", 0, 0, 0], ["Ca", "4i", 0, 0.3332, 0], ["Cd", "4j", 0, 0.1669, 0.5], ["Tl", "2c", 0.5, 0, 0.5]]}}, "values": {"formation_energy_eV_per_atom": -0.434, "energy_above_hull_meV_per_atom": 3, "cohesive_energy_eV_per_atom": 2.18, "band_gap_eV": 0.0, "states_at_fermi_level_per_eV_per_atom": 0.53, "unenhanced_sommerfeld_coefficient_mJ_per_K2_per_mol_of_atoms": 1.26, "density_g_per_cm3": 5.42, "volume_Å3_per_atom": 28.03, "magnetic_order": "none", "formation_energy_with_spin_orbit_eV_per_atom": -0.453, "band_gap_with_spin_orbit_eV": 0.0, "states_at_fermi_level_with_spin_orbit_per_eV_per_atom": 0.54, "dimensions_of_bonding": 3, "is_polar": false, "nearest_neighbours_Å": {"Ca–Cd": 3.3, "Ca–Tl": 3.31}, "neighbours": {"Ca1": "4 Tl at 3.31 Å, 4 Cd at 3.34 Å and 6 Ca (4 at 3.82 and 2 at 3.84 Å)", "Ca2": "6 Cd (2 at 3.30 and 4 at 3.31 Å), 2 Tl at 3.31 Å and 6 Ca (4 at 3.82 and 2 at 3.84 Å)", "Cd": "8 Ca (2 at 3.30, 4 at 3.31 and 2 at 3.34 Å)", "Tl": "8 Ca at 3.31 Å [cube]"}, "shortest_distances_of_other_pairs_Å": {"Cd–Cd": 3.78, "Tl–Tl": 3.84, "Cd–Tl": 3.84}, "lowest_mixture_of_other_formulas": [{"formula": "Ca6Cd5Tl", "space_group": "Immm", "share_of_atoms": 0.5, "formation_energy_eV_per_atom": -0.405, "structure_is_from": "Alexandria"}, {"formula": "Ca2CdTl", "space_group": "Fm-3m", "share_of_atoms": 0.5, "formation_energy_eV_per_atom": -0.468, "structure_is_from": "the Materials Project"}], "energy_above_that_mixture_meV_per_atom": 3}, "notes_on_the_results": {"notes": ["The relaxed crystal is itself among the listed phases, one from Alexandria.", "No lower state came from starting with parallel or opposed spins. The first, coarse run had moments, which died in the relaxation."]}, "run_times": {"relaxation_and_ground_state": ["The learned potential PET-MAD, first guess at the structure, which DFT may not use (6 atoms): 14 s on 4 vCPUs (AMD EPYC).", "Our DFT code, r²SCAN single point, 10 runs: from 8 s (6 atoms, 240 k-points, light settings) to 28 s (12 atoms, 112 k-points, spin-polarised, light settings) on 4 vCPUs (Intel Xeon), summing to 2.8 min.", "Our DFT code, r²SCAN single point, 3 runs (12 atoms, spin-polarised, light settings): from 11 s to 16 s (both of those: 120 k-points) on 16 vCPUs (Intel Xeon), summing to 41 s.", "Our DFT code, r²SCAN relaxation, 3 runs (6 atoms): from 7 s (240 k-points, spin-polarised, 4 steps) to 18 s (486 k-points, 5 steps) on 16 vCPUs, summing to 33 s.", "Our DFT code, r²SCAN single point with band energies (6 atoms, 280 k-points, bands at 220 k-points): 10 s on 16 vCPUs (Intel Xeon).", "Our DFT code, r²SCAN single point with density of states (6 atoms, 140 k-points, 1,120-point k-mesh for the density of states): 26 s on 4 vCPUs (Intel Xeon).", "Our DFT code, r²SCAN+SOC single point with density of states (6 atoms, 140 k-points, 1,120-point k-mesh for the density of states): 26 s on 16 vCPUs (Intel Xeon).", "Together these used 43 vCPU-minutes."]}}